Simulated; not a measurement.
{"formula": "Cs2MgSn3Se8", "space_group": "P2_12_12_1", "property": "relaxed structure and ground state", "method": {"name": "AM05", "program": "VASP 6.6.1", "in_general": "The crystal is relaxed with density functional theory in VASP, a plane-wave PAW code, using AM05, a GGA functional, with spin. DFT starts from a learned potential's guess (PET-MAD or PET-OMat) where that lies near the starting structure, and from the starting structure too where the guess goes far. A few collinear magnetic orders are tried wherever a moment survives, and the relaxation keeps the starting symmetry unless such an order lowers it. All this is at 0 K, for perfectly ordered crystals, without zero-point energy, spin–orbit coupling, a Hubbard U or long-range dispersion forces. VASP gives the energies, forces and stresses, and our own optimiser moves the atoms and the cell, with the stress corrected for the finite cutoff."}, "values": {"volume_Å3_per_atom": 36.55, "density_g_per_cm3": 4.15, "formation_energy_eV_per_atom": -0.742, "band_gap_eV": 1.44, "least_direct_gap_eV": 1.44, "magnetic_order": "none"}, "structure": {"cell": {"a": 7.993, "b": 13.777, "c": 18.587}, "sites": [["Cs", "4a", 0.2531, 0.2084, 0.155], ["Cs", "4a", 0.2497, 0.8665, 0.0564], ["Mg", "4a", 0.0193, 1.0002, 0.3508], ["Sn", "4a", 0.0062, 0.4776, 0.6511], ["Sn", "4a", 0.2368, 0.4442, 0.9823], ["Sn", "4a", 0.2297, 0.4497, 0.3166], ["Se", "4a", 0.0101, 0.1003, 0.9544], ["Se", "4a", 0.01, 0.0949, 0.7403], ["Se", "4a", 0.0253, 0.8836, 0.2413], ["Se", "4a", 0.0304, 0.8887, 0.4635], ["Se", "4a", 0.2303, 0.6192, 0.1526], ["Se", "4a", 0.2434, 0.6239, 0.9446], ["Se", "4a", 0.2456, 0.87, 0.8516], ["Se", "4a", 0.2284, 0.6285, 0.3553]], "relaxed_in": "AM05", "starting_structure": "a measured one from the Crystallography Open Database", "before_relaxation": {"space_group": "P2_12_12_1", "cell": {"a": 7.905, "b": 12.766, "c": 18.474}, "sites": [["Cs", "4a", 0.2457, 0.1827, 0.1551], ["Cs", "4a", 0.2492, 0.8699, 0.0535], ["Mg", "4a", 0.0204, 0.9972, 0.3473], ["Sn", "4a", 0.0065, 0.482, 0.6519], ["Sn", "4a", 0.2327, 0.4298, 0.9848], ["Sn", "4a", 0.2371, 0.4483, 0.3198], ["Se", "4a", 0.0085, 0.1151, 0.9523], ["Se", "4a", 0.0126, 0.1069, 0.7389], ["Se", "4a", 0.027, 0.8819, 0.2333], ["Se", "4a", 0.0344, 0.8746, 0.458], ["Se", "4a", 0.2313, 0.6232, 0.1569], ["Se", "4a", 0.2395, 0.6228, 0.9497], ["Se", "4a", 0.2435, 0.8651, 0.8513], ["Se", "4a", 0.2442, 0.6418, 0.3559]]}}, "measured": ["Measured at an unlisted temperature: a = 7.905 Å, b = 12.766 Å and c = 18.474 Å (Morris et al., Chemistry of Materials, 2013; COD 4001811). The relaxed volume is 9.8% larger. In the measured cell, the relaxed fractional coordinates put the farthest atom 0.33 Å from its measured place. One Cs atom's nearest Cs in the measured crystal lies at 4.41 Å, and in the relaxed one those two lie 5.05 Å apart. Either the calculation or the measurement may be at fault, since published coordinates are often much less sure than the cell."], "notes_on_the_results": {"notes": ["Relaxed Cs₂MgSn₃Se₈: space group P2_12_12_1, 56 atoms in the primitive cell, 36.55 Å³ per atom, 4.15 g/cm³", "Neighbours: Cs1 has 9 Se at 3.81 to 4.46 Å [1 more Se at 4.85 Å]. Cs2 has 9 Se at 3.81 to 4.20 Å. Mg has 4 Se (1 at 2.58, 2 at 2.59 and 1 at 2.60 Å) [MgSe₄ tetrahedron, angles 97 to 115°]. Sn1, Sn2 and Sn3 have 4 Se at 2.48 to 2.60 Å [SnSe₄ tetrahedron, angles 97 to 118°]. Se1 and Se6 have 2 Sn at 2.56 to 2.60 Å (83 to 99° apart) and 3 Cs at 3.91 to 4.46 Å. Se2 and Se8 have 2 Sn at 2.55 to 2.59 Å (83 to 97° apart) and 2 Cs at 3.92 to 4.29 Å. Se3 and Se7 have 1 Sn at 2.48 to 2.50 Å, 1 Mg at 2.59 Å and 2 Cs at 3.81 to 3.88 Å. Se4 has 1 Sn at 2.48 Å, 1 Mg at 2.60 Å and 3 Cs (1 at 4.02 and 2 at 4.18 Å). Se5 has 1 Sn at 2.49 Å, 1 Mg at 2.58 Å and 1 Cs at 3.85 Å. The shortest Sn–Sn distance is 3.42 Å and Mg–Sn 3.76 Å.", "Formation energy: −0.742 eV per atom, from bcc Cs (space group Im-3m), hcp Mg (space group P6_3/mmc), grey Sn (space group Fd-3m) and trigonal Se (space group P3_121).", "Magnetism: no moments survive from a start with parallel spins.", "Band gap (AM05): 1.44 eV, direct, at Γ."]}, "run_times": {"this_calculation": ["The learned potential PET-MAD, first guess at the structure, which DFT may not use (56 atoms): 27 s on 4 vCPUs (AMD EPYC).", "VASP, AM05 single point (56 atoms, 4 k-points, spin-polarised, light settings): 12 min on 32 vCPUs (AMD EPYC).", "The learned potential PET-OMat, finite-difference Hessian to precondition DFT's relaxation, 3 runs (56 atoms): 17 to 22 s each on 4 vCPUs, summing to 57 s.", "VASP, AM05 relaxation, 3 runs (56 atoms): from 49 min (12 k-points, 3 steps) to 99 min (4 k-points, 7 steps) on 32 vCPUs (AMD EPYC), summing to 3.8 h.", "VASP, AM05 single point with band energies (56 atoms, 6 k-points, bands at 35 k-points): 78 min on 32 vCPUs (AMD EPYC).", "Together these used 169 vCPU-hours."]}}